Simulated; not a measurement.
{"formula": "MgNi4Zn8", "space_group": "I4/mmm", "property": "plasma frequency and Fermi velocity", "method": {"name": "r²SCAN", "program": "The DFT code and BoltzTraP2 26.3.1", "known_error": "In our tests on 28 metals, its plasma frequencies missed the measured ones by 13% in the median and were mostly too high, most of all in the magnets Fe and FeSn, at 1.7 and 2.6 times the measured."}, "notes": ["BoltzTraP2 interpolated the bands from 2055 irreducible k-points. The sums over the Fermi surface are at 300 K, without spin–orbit coupling. The plasma frequency is Drude's, unscreened. All electrons are taken to have one mean free path λ, which isn't calculated. Correlations that make electrons heavier are left out."], "values": {"plasma_frequency_eV": 6.31, "rms_fermi_velocity_1e5_m_per_s": 7.36, "resistivity_times_mean_free_path_1e-16_ohm_m2": 9.44, "lowest_plasma_frequency_eV": 4.77, "highest_plasma_frequency_eV": 6.95, "resistivity_times_mean_free_path_along_best_axis_1e-16_ohm_m2": 7.79, "resistivity_times_mean_free_path_along_worst_axis_1e-16_ohm_m2": 16.3}, "structure": {"cell": {"a": 8.324, "c": 5.019}, "sites": [["Mg", "2a", 0, 0, 0], ["Ni", "8f", 0.25, 0.25, 0.25], ["Zn", "8i", 0.3311, 0, 0], ["Zn", "8j", 0.2763, 0.5, 0]], "relaxed_in": "r²SCAN", "starting_structure": "a calculated one from the Alexandria database"}, "ground_state": {"method": "r²SCAN", "program": "dft", "energy_above_hull_meV_per_atom": 16, "magnetic_order": "none"}, "notes_on_the_results": {"notes": ["The plasma frequency is 6.95 eV in the ab plane and 4.77 along c, with a root mean square of 6.31. On their own k-mesh, these sums have 0.38 states per eV and atom at the Fermi level.", "The resistivity times λ is 7.79 × 10⁻¹⁶ Ω m² in the ab plane and 16.3 along c, with a harmonic mean of 9.44."]}, "run_times": {"this_property": ["r²SCAN single point with band energies (13 atoms, 256 k-points, bands at 60 k-points): 25 s on 4 vCPUs (AMD EPYC).", "r²SCAN single point with band energies, 9 runs (13 atoms, 256 k-points): from 11 s (bands at 120 k-points) to 30 s (bands at 1,027 k-points) on 16 vCPUs (AMD EPYC), summing to 3.4 min.", "BoltzTraP2, band interpolation and Boltzmann transport, 5 runs (13 atoms, 6 bands): from 6 s (120 irreducible k-points) to 34 s (2,055 irreducible k-points) on 4 vCPUs (AMD EPYC), summing to 67 s.", "Together these used 61 vCPU-minutes."]}}